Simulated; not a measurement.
{"material": "Ca(111) on MoN(0001) (δ-MoN structure)", "family": "metal films on ceramics with which they would react", "design": {"metal": "Ca(111)", "substrate": "MoN(0001)"}, "interface": "Ca(111) on MoN(0001) (δ-MoN structure)", "metal_structure": "fcc", "model": "A clean film on a clean face, at 0 K. It is strained to a common cell with at least six of its atoms to a layer, and never to a smaller one or a multiple of that, even where the two lattices match, so it usually meets the face at many different sites. The work of adhesion is the work to part them, or twice the metal's surface energy if that is less. The contact angle follows from it by the Young–Dupré equation.", "method": "r²SCAN+rVV10 with PAW at 450 eV, in the DFT code. The learned potential PET-MAD searched for the face's reconstruction and the film's placing, and DFT relaxed the lowest that it found, with the ceramic's lower half held and the film's outer layers rigid. There is no dipole correction. The metal's surface energy is for the film's own strain, by r²SCAN+rVV10, with its own PAW datasets and a smooth cutoff centred on 300 eV. The crystal was strained in the plane as the film is, and its planes' spacing was relaxed. A slab of eight such planes, with one cell in the plane and so no room to reconstruct, was relaxed, and counted from that crystal. With no strain that method gives 0.56 J/m², against 0.56 at 450 eV in the DFT code. Each material's crystal, the ceramic's surface energy and an insulator's band edges were calculated once beforehand, and aren't among this design's timed runs. The crystals and edges are from the DFT code, and a surface energy whose method isn't given above is from the DFT code.", "check_against_measurements": {"summary": "This method failed its check. On 45 pairs that would react, changes in the work of adhesion were 1.3 J/m² from those of liquid drops, mostly read at second hand, where 0.45 was allowed and predicting none gives 0.94. Under half of the large changes had the right sign. The drops' works were divided by 0.78, for temperature. A real drop lies on the products of its reaction, while this film lies on the unreacted crystal. The angle was not scored, and the height and any barrier are unchecked.", "properties": {}}, "caution": "Some of these results are doubtful; see the notes after them.", "work_of_adhesion_J_per_m2": 1.25, "work_to_part_J_per_m2": 3.37, "work_to_part_before_sides_relax_J_per_m2": 4.16, "work_to_part_by_PET_MAD_J_per_m2": 3.17, "given_back_as_sides_relax_J_per_m2": {"film": 0.31, "ceramic": 0.48}, "contact_angle_degrees": 0, "metal_surface_energy_J_per_m2": 0.62, "ceramic_surface_energy_mean_of_both_faces_J_per_m2": 2.77, "first_layer_above_highest_ceramic_atom_angstrom": 1.39, "first_layer_to_nearest_ceramic_atom": {"Ca–N": {"least_angstrom": 2.2, "mean_angstrom": 2.3, "film_atoms": 7, "film_atoms_near_the_least": 7, "near_means_within_angstrom": 0.35}, "Ca–Mo": {"least_angstrom": 2.89, "mean_angstrom": 3.05, "film_atoms": 7, "film_atoms_near_the_least": 7, "near_means_within_angstrom": 0.35}}, "in_the_top_angstrom_of_a_cell_of_the_bare_face": "2 N", "area_angstrom2": 85.1, "film_principal_strains": [-0.0449, -0.0449], "angle_as_laid_between_film_shortest_in_plane_bond_and_face_shortest_repeat_degrees": 10.9, "k_mesh": [3, 3, 1], "crystals": ["MoN is indexed in P63mc, with a = 5.723 Å, c = 5.630 Å, as DFT relaxed it. It started from the Crystallography Open Database's entry 1532798, which PET-MAD relaxed first."], "structure_relaxed_by_PET_MAD": {"cell_angstrom": [[-8.585, 4.957, 0.0], [-0.0, -9.913, 0.0], [0.0, 0.0, 33.239]], "elements": ["N", "N", "N", "N", "N", "N", "N", "N", "N", "Mo", "Mo", "Mo", "Mo", "Mo", "Mo", "Mo", "Mo", "Mo", "Mo", "Mo", "Mo", "N", "N", "N", "N", "N", "N", "N", "N", "N", "N", "N", "N", "Mo", "Mo", "Mo", "Mo", "Mo", "Mo", "Mo", "Mo", "Mo", "Mo", "Mo", "Mo", "N", "N", "N", "N", "N", "N", "N", "N", "N", "N", "N", "N", "Mo", "Mo", "Mo", "Mo", "Mo", "Mo", "Mo", "Mo", "Mo", "Mo", "Mo", "Mo", "N", "N", "N", "N", "N", "N", "N", "N", "N", "N", "N", "N", "Mo", "Mo", "Mo", "Mo", "Mo", "Mo", "Mo", "Mo", "Mo", "Mo", "Mo", "Mo", "N", "N", "N", "Ca", "Ca", "Ca", "Ca", "Ca", "Ca", "Ca", "Ca", "Ca", "Ca", "Ca", "Ca", "Ca", "Ca", "Ca", "Ca", "Ca", "Ca", "Ca", "Ca", "Ca", "Ca", "Ca", "Ca", "Ca", "Ca", "Ca", "Ca"], "positions_angstrom": [[-5.732, -1.66, 5.509], [-0.009, -1.66, 5.509], [-2.871, -6.616, 5.509], [-1.429, -4.122, 5.507], [-4.291, 0.835, 5.507], [-7.153, -4.122, 5.507], [-1.439, -9.08, 5.5], [-4.301, -4.124, 5.5], [-7.163, 0.833, 5.5], [-2.863, -4.957, 6.669], [-5.725, -0.0, 6.669], [-0.001, -0.0, 6.669], [-7.198, 2.454, 6.607], [-1.475, -7.459, 6.607], [-4.337, -2.502, 6.607], [-1.388, -2.505, 6.612], [-4.25, 2.451, 6.612], [-7.111, -2.505, 6.612], [-0.003, -4.912, 6.61], [-2.865, 0.045, 6.61], [-5.726, -4.912, 6.61], [-2.858, -1.658, 7.914], [-5.72, 3.298, 7.914], [-8.582, -1.658, 7.914], [-1.422, -4.136, 8.093], [-4.283, 0.82, 8.093], [-7.145, -4.136, 8.093], [-7.176, 0.84, 8.061], [-1.452, -9.073, 8.061], [-4.314, -4.116, 8.061], [-8.584, 3.303, 8.106], [-2.861, -6.61, 8.106], [-5.722, -1.653, 8.106], [-2.931, -4.899, 9.484], [-5.793, 0.058, 9.484], [-0.07, -9.855, 9.484], [-1.541, -2.44, 9.449], [-4.403, 2.517, 9.449], [-7.264, -2.44, 9.449], [-2.814, -0.127, 9.457], [-5.675, -5.083, 9.457], [-8.537, -0.127, 9.457], [-4.172, -2.451, 9.453], [-7.034, 2.506, 9.453], [-1.311, -7.408, 9.453], [-0.0, -3.304, 10.747], [-2.862, 1.652, 10.747], [-5.723, -3.304, 10.747], [-4.293, -0.826, 10.925], [-7.155, 4.131, 10.925], [-1.432, -5.782, 10.925], [-2.862, -3.305, 10.925], [-5.723, 1.651, 10.925], [-0.0, -8.262, 10.925], [-1.43, -0.826, 10.925], [-4.292, -5.782, 10.925], [-7.154, -0.826, 10.925], [-2.838, -5.028, 12.292], [-5.694, -0.092, 12.323], [-8.548, -5.036, 12.348], [-7.256, 2.454, 12.266], [-1.53, -7.44, 12.319], [-4.41, -2.484, 12.293], [-1.331, -2.505, 12.28], [-4.198, 2.467, 12.279], [-7.072, -2.495, 12.307], [-0.024, -4.853, 12.265], [-2.888, 0.125, 12.26], [-5.774, -4.822, 12.276], [-2.875, -1.651, 13.656], [-5.739, -6.565, 13.638], [0.002, -6.603, 13.72], [-1.423, -4.152, 13.709], [-4.318, 0.833, 13.721], [-7.162, -4.113, 13.78], [-7.116, 0.801, 13.688], [-1.394, -9.064, 13.717], [-4.294, -4.091, 13.692], [-0.055, -1.688, 16.238], [-2.921, -6.609, 16.245], [-5.708, -1.635, 16.331], [-2.867, -4.985, 14.987], [-5.698, 0.063, 15.137], [-0.01, -9.89, 15.138], [-1.41, -2.471, 14.953], [-4.293, -7.376, 14.952], [-7.104, -2.426, 15.061], [-2.851, 0.008, 15.01], [-5.68, -4.931, 15.076], [-8.543, 0.026, 15.071], [-4.241, -2.463, 15.113], [-7.195, 2.514, 14.957], [-1.422, -7.433, 15.125], [-7.182, 0.955, 16.307], [-1.574, -9.156, 16.423], [-4.208, -4.183, 16.307], [-10.405, -6.261, 17.736], [-6.851, -6.828, 17.736], [-12.039, -3.341, 17.732], [-10.707, -9.932, 17.762], [-15.404, -5.356, 18.01], [-8.579, -13.218, 17.824], [-13.756, -8.192, 18.034], [-12.836, -4.67, 21.238], [-9.097, -5.321, 21.289], [-13.963, -1.089, 21.21], [-11.576, -8.145, 21.343], [-7.955, -8.828, 21.286], [-10.34, -11.722, 21.27], [-15.294, -7.454, 21.436], [-14.444, -3.212, 24.536], [-10.764, -3.92, 24.536], [-7.085, -4.628, 24.536], [-13.217, -6.753, 24.536], [-9.538, -7.461, 24.536], [-11.991, -10.293, 24.536], [-8.312, -11.001, 24.536], [-11.173, -6.045, 27.739], [-7.494, -6.753, 27.739], [-12.4, -2.504, 27.739], [-9.947, -9.585, 27.739], [-14.853, -5.336, 27.739], [-8.72, -13.126, 27.739], [-13.626, -8.877, 27.739]]}, "structure_relaxed_by_DFT": {"cell_angstrom": [[-8.585, 4.957, 0.0], [-0.0, -9.913, 0.0], [0.0, 0.0, 33.239]], "elements": ["N", "N", "N", "N", "N", "N", "N", "N", "N", "Mo", "Mo", "Mo", "Mo", "Mo", "Mo", "Mo", "Mo", "Mo", "Mo", "Mo", "Mo", "N", "N", "N", "N", "N", "N", "N", "N", "N", "N", "N", "N", "Mo", "Mo", "Mo", "Mo", "Mo", "Mo", "Mo", "Mo", "Mo", "Mo", "Mo", "Mo", "N", "N", "N", "N", "N", "N", "N", "N", "N", "N", "N", "N", "Mo", "Mo", "Mo", "Mo", "Mo", "Mo", "Mo", "Mo", "Mo", "Mo", "Mo", "Mo", "N", "N", "N", "N", "N", "N", "N", "N", "N", "N", "N", "N", "Mo", "Mo", "Mo", "Mo", "Mo", "Mo", "Mo", "Mo", "Mo", "Mo", "Mo", "Mo", "N", "N", "N", "Ca", "Ca", "Ca", "Ca", "Ca", "Ca", "Ca", "Ca", "Ca", "Ca", "Ca", "Ca", "Ca", "Ca", "Ca", "Ca", "Ca", "Ca", "Ca", "Ca", "Ca", "Ca", "Ca", "Ca", "Ca", "Ca", "Ca", "Ca"], "positions_angstrom": [[-5.732, -1.66, 5.509], [-0.009, -1.66, 5.509], [-2.871, -6.616, 5.509], [-1.429, -4.122, 5.507], [-4.291, 0.835, 5.507], [-7.153, -4.122, 5.507], [-1.439, -9.08, 5.5], [-4.301, -4.124, 5.5], [-7.163, 0.833, 5.5], [-2.863, -4.957, 6.669], [-5.725, -0.0, 6.669], [-0.001, -0.0, 6.669], [-7.198, 2.454, 6.607], [-1.475, -7.459, 6.607], [-4.337, -2.502, 6.607], [-1.388, -2.505, 6.612], [-4.25, 2.451, 6.612], [-7.111, -2.505, 6.612], [-0.003, -4.912, 6.61], [-2.865, 0.045, 6.61], [-5.726, -4.912, 6.61], [-2.858, -1.658, 7.914], [-5.72, 3.298, 7.914], [-8.582, -1.658, 7.914], [-1.422, -4.136, 8.093], [-4.283, 0.82, 8.093], [-7.145, -4.136, 8.093], [-7.176, 0.84, 8.061], [-1.452, -9.073, 8.061], [-4.314, -4.116, 8.061], [-8.584, 3.303, 8.106], [-2.861, -6.61, 8.106], [-5.722, -1.653, 8.106], [-2.931, -4.899, 9.484], [-5.793, 0.058, 9.484], [-0.07, -9.855, 9.484], [-1.541, -2.44, 9.449], [-4.403, 2.517, 9.449], [-7.264, -2.44, 9.449], [-2.814, -0.127, 9.457], [-5.675, -5.083, 9.457], [-8.537, -0.127, 9.457], [-4.172, -2.451, 9.453], [-7.034, 2.506, 9.453], [-1.311, -7.408, 9.453], [0.0, -3.304, 10.747], [-2.862, 1.652, 10.747], [-5.723, -3.304, 10.747], [-4.293, -0.826, 10.925], [-7.155, 4.131, 10.925], [-1.432, -5.782, 10.925], [-2.862, -3.305, 10.925], [-5.723, 1.651, 10.925], [0.0, -8.262, 10.925], [-1.43, -0.826, 10.925], [-4.292, -5.782, 10.925], [-7.154, -0.826, 10.925], [-2.867, -4.988, 12.244], [-5.719, -0.048, 12.282], [-8.574, -4.997, 12.317], [-7.234, 2.423, 12.237], [-1.5, -7.478, 12.307], [-4.377, -2.52, 12.267], [-1.362, -2.524, 12.265], [-4.227, 2.441, 12.264], [-7.104, -2.521, 12.293], [0.02, -4.853, 12.273], [-2.853, 0.115, 12.268], [-5.726, -4.827, 12.283], [-2.861, -1.645, 13.666], [-5.741, -6.564, 13.636], [0.023, -6.605, 13.737], [-1.42, -4.155, 13.708], [-4.306, 0.841, 13.73], [-7.153, -4.1, 13.808], [-7.108, 0.817, 13.709], [-1.384, -9.058, 13.761], [-4.28, -4.076, 13.71], [-0.039, -1.666, 16.209], [-2.884, -6.585, 16.212], [-5.664, -1.605, 16.304], [-2.852, -4.972, 14.958], [-5.701, 0.083, 15.104], [0.003, -9.853, 15.145], [-1.409, -2.468, 14.955], [-4.281, -7.372, 14.945], [-7.089, -2.415, 15.068], [-2.851, 0.01, 15.008], [-5.662, -4.938, 15.059], [-8.537, 0.04, 15.053], [-4.234, -2.472, 15.086], [-7.194, 2.525, 14.933], [-1.394, -7.435, 15.124], [-7.153, 0.983, 16.301], [-1.609, -9.167, 16.454], [-4.165, -4.165, 16.304], [-10.363, -6.236, 17.753], [-6.924, -6.907, 17.765], [-12.02, -3.286, 17.742], [-10.827, -9.913, 17.78], [-15.405, -5.354, 18.005], [-8.632, -13.211, 17.876], [-13.814, -8.218, 18.003], [-12.829, -4.648, 21.153], [-9.088, -5.295, 21.244], [-13.966, -1.064, 21.119], [-11.564, -8.12, 21.265], [-7.934, -8.816, 21.237], [-10.324, -11.715, 21.203], [-15.284, -7.442, 21.383], [-14.439, -3.204, 24.474], [-10.76, -3.912, 24.474], [-7.081, -4.621, 24.474], [-13.213, -6.745, 24.474], [-9.534, -7.453, 24.474], [-11.986, -10.285, 24.474], [-8.307, -10.993, 24.474], [-11.169, -6.037, 27.678], [-7.489, -6.745, 27.678], [-12.395, -2.496, 27.678], [-9.942, -9.577, 27.678], [-14.848, -5.329, 27.678], [-8.716, -13.118, 27.678], [-13.622, -8.869, 27.678]]}, "work_of_adhesion_is_capped": "The calculated work to part is larger than the metal's own work of cohesion, so the work of adhesion is the latter. The work to part is the interface's, and a margin of under about 0.1 J/m² doesn't settle which would break first.", "notes_on_the_results": {"warnings": ["The first layer's atoms have moved sideways against one another by 0.7 Å in rms, so that layer has turned or rearranged under the rest of the film, and the results are for that structure. In PET-MAD this placing takes 3.17 J/m² to part, against a median of 3.13 for all 16.", "The ceramic's top, from which the height is taken, is at its highest N, and 0.24 Å above the bare face's. Of the atoms in its outer 1 Å, 4 of 6 N have risen by 0.14 to 0.24 Å. The rest have kept their heights within 0.1 Å.", "To fit the cell, the film's area is reduced by over 5%. The metal's surface energy is that strained film's. The comparison with measurements used unstrained ones, so it doesn't test this one.", "The work to part, the contact angle and any cap on the work of adhesion are the strained film's too. A thick film or a drop would shed the strain, and its values would need a less strained cell.", "By PET-MAD's energies of known phases, these two would react, by 0.49 eV an atom. This is their contact before any new phase has grown."]}, "run_times": ["search of a film's placings with PET-MAD (124 atoms): 171 s on 16 vCPUs (AMD EPYC).", "r²SCAN+rVV10 relaxation of a slab, 5 runs (28 to 124 atoms): 18 to 1,314 s each on 16 vCPUs (Intel Xeon).", "r²SCAN+rVV10 relaxation of a metal's crystal and slab, 2 runs (8 atoms): 15 to 22 s each on 16 vCPUs (AMD EPYC, Intel Xeon)."]}